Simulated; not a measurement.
{"formula": "VTeS", "space_group": "P3m1", "property": "one free layer's structure and bands, and the energy to peel it off the crystal", "method": {"name": "r²SCAN+rVV10", "program": "dft", "known_error": "Layers with moments or a Hubbard U are all but untested against measurement, and in our tests of r²SCAN+rVV10 on others its exfoliation energies lay within the wide scatter of measurements for three crystals and 35% under the one measurement for a fourth, and of gapless layers only graphene has been compared, whose work function it put 0.3 eV too low."}, "notes": ["The layer is polar, so its work functions are for its lower face and then its upper one, by the heights in its structure.", "The layer's values leave out spin–orbit coupling.", "The free layer keeps the order of spins that it has within the crystal, and no other was tried.", "r²SCAN can give a metal moments that the real one lacks, so the layer's may be false, and so may the bands that it has with them.", "The crystal's spins or orbitals distort it. The bulk structure given here averages that out, but the layer keeps it, and its strain and contacts are counted from the distorted crystal.", "The shortest contact between the crystal's layers is Te–S.", "The layer was relaxed with about 14 Å of vacuum between its images, keeping its symmetry, and wasn't tested for distortions or unstable vibrations. Its cell is converged to about 0.3% by its stress, with any steps made between relaxations in fixed cells.", "The space group and the ground state are the bulk crystal's, as are the sizes of the errors in the later notes, though their warnings about the method hold for the layer too.", "The remaining notes are on the crystal's structure and ground state.", "Without a U, r²SCAN+rVV10 can turn an insulating sulfide or selenide with moments into a metal, as r²SCAN did GaV₄S₈ in our tests, though most such metals had no gap in HSE06 either.", "r²SCAN+rVV10 can give a metal moments that are too large, or that the real one lacks, and can choose the wrong order."], "caution": "Some of these results are doubtful; see the notes after them.", "structure": {"free_layer": {"layer_group_in_its_standard_setting": "pm11", "cell": {"a": 3.435, "b": 12.148, "gamma": 90.0}, "columns": ["element", "x", "y", "height_Å", "moment_within_its_sphere_μB"], "atoms": [["V", 0.0, 0.0439, -0.344, 1.39], ["V", 0.0, 0.5439, -0.344, -1.39], ["V", 0.5, 0.285, -0.334, 1.38], ["V", 0.5, 0.785, -0.334, -1.38], ["Te", 0.5, 0.4569, 1.58, 0.06], ["Te", 0.5, 0.9569, 1.58, -0.06], ["Te", 0.0, 0.2064, 1.586, -0.15], ["Te", 0.0, 0.7064, 1.586, 0.15], ["S", 0.5, 0.122, -1.586, -0.06], ["S", 0.5, 0.622, -1.586, 0.06], ["S", 0.0, 0.3725, -1.487, -0.04], ["S", 0.0, 0.8725, -1.487, 0.04]], "relaxed_in": "r²SCAN+rVV10"}, "bulk_crystal": {"cell": {"a": 3.466, "c": 6.374}, "sites": [["V", "1a", 0, 0, 0], ["Te", "1b", "1/3", "2/3", 0.3005], ["S", "1c", "2/3", "1/3", 0.8095]], "relaxed_in": "r²SCAN+rVV10", "starting_structure": "a calculated one from the Alexandria database"}}, "values": {"exfoliation_energy_meV_per_Å2": 23.4, "exfoliation_energy_meV_per_atom": 81, "layer_band_gap_eV": 0.0, "layer_states_at_fermi_level_per_eV_per_atom": 0.29, "layer_band_overlap_eV": 0.68, "layer_work_function_eV": [5.7, 4.86], "layer_step_in_vacuum_level_eV": 0.84, "layer_magnetic_order": "antiferromagnetic", "layer_thickness_between_outermost_nuclei_Å": 3.17, "layer_strain_when_freed_percent": {"least": 0.0, "greatest": 0.4}, "layer_spacing_in_the_crystal_Å": 6.37, "shortest_contact_between_layers_Å": 3.76}, "ground_state": {"method": "r²SCAN+rVV10", "program": "dft", "energy_above_hull_meV_per_atom": 144, "magnetic_order": "antiferromagnetic"}, "notes_on_the_results": {"notes": ["The layer's bands overlap only slightly, and the method makes gaps too narrow, so the real layer may have one.", "The cell given is the layer's magnetic one, with 2 times the area of its chemical cell.", "The remaining notes are on the crystal's structure and ground state.", "Another structure of this formula, one from Alexandria in space group C2/m, lies 38 meV per atom below the crystal.", "In its magnetic order, a distortion strains the crystal by up to 1.3% and shifts atoms by up to 0.05 Å, which is averaged out in the structure that is given."]}, "run_times": {"this_property": ["r²SCAN+rVV10 single point, 11 runs (12 atoms, spin-polarised): from 30 s (80 k-points, cell with vacuum) to 3.0 min (880 k-points) on 16 vCPUs, summing to 18 min.", "r²SCAN+rVV10 relaxation in a fixed cell, 4 runs (12 atoms, 80 k-points, spin-polarised, cell with vacuum): from 50 s to 71 s (both of those: 5 steps) on 16 vCPUs (Intel Xeon), summing to 4.0 min.", "r²SCAN+rVV10 single point with band energies, 2 runs (12 atoms, 80 k-points, spin-polarised, cell with vacuum): 37 s (bands at 20 k-points) and 67 s (bands at 109 k-points) on 16 vCPUs (Intel Xeon).", "Together these used 6.3 vCPU-hours."]}}